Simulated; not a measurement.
{"formula": "TlCuI2Br6", "space_group": "P-1", "property": "electric field gradients and quadrupole couplings", "method": {"name": "r²SCAN+rVV10", "program": "dft", "known_error": "In our tests on 74 crystals, none a known magnet or with a U, 83 quadrupole couplings lay typically 10% from the measured ones, but small ones can be far off, and in four salts with nearly degenerate d orbitals Fe's Mössbauer splittings were mostly 1.6 to 3 times too large."}, "notes": ["The gradients are for atoms at rest. Vzz is the tensor's principal value of largest size. A coupling is the size of eQVzz/h, for the isotope's tabulated quadrupole moment Q (Stone, IAEA, INDC(NDS)-0833, 2021). A site's number counts its element's sites in the structure's order.", "Spin–orbit coupling is left out, which can move the gradients at and beside Tl and I. In our tests it moved some heavy elements' by next to nothing, and Bi's in Bi₂Se₃ by over half.", "We haven't compared a gradient at Tl with measurement, so the known error doesn't cover it.", "The gradients are those of the magnetic state, whose order, uneven filling of the orbitals or slight distortion can give a site a gradient or an asymmetry that the structure's symmetry forbids. Where it makes a site's atoms differ, the largest is given. An NQR line leaves out the hyperfine field of that order, which would split it.", "The remaining notes are on the crystal's structure and ground state.", "Without a U, the gap in r²SCAN+rVV10 of a compound with moments on an open d shell can be several times too narrow.", "r²SCAN+rVV10 can choose the wrong magnetic order, or give one to a crystal that really has none."], "caution": "Some of these results are doubtful; see the notes after them.", "structure": {"cell": {"a": 6.19, "b": 7.364, "c": 8.263, "alpha": 104.22, "beta": 114.19, "gamma": 101.53}, "sites": [["Tl", "1a", 0, 0, 0], ["Cu", "1g", 0, 0.5, 0.5], ["I", "2i", 0.3233, 0.7375, 0.1698], ["Br", "2i", 0.1128, 0.775, 0.403], ["Br", "2i", 0.1993, 0.3036, 0.3712], ["Br", "2i", 0.4901, 0.7269, 0.914]], "relaxed_in": "r²SCAN+rVV10", "starting_structure": "a calculated one from the Alexandria database"}, "values": {"sites": {"Tl": {"Vzz_1e21_V_per_m2": 12.1, "asymmetry": 0.88}, "Cu": {"Vzz_1e21_V_per_m2": -7.83, "asymmetry": 0.06, "Vzz_axis": "at 84° to its shortest bond (to Br)", "isotope": "63Cu", "quadrupole_coupling_size_MHz": 41.7, "highest_NQR_line_MHz": 20.8}, "I": {"Vzz_1e21_V_per_m2": 144, "asymmetry": 0.34, "isotope": "127I", "quadrupole_coupling_size_MHz": 2389, "highest_NQR_line_MHz": 702}, "Br1": {"Vzz_1e21_V_per_m2": 42.7, "asymmetry": 0.76, "isotope": "79Br", "quadrupole_coupling_size_MHz": 319, "highest_NQR_line_MHz": 174}, "Br2": {"Vzz_1e21_V_per_m2": 36.0, "asymmetry": 0.5, "isotope": "79Br", "quadrupole_coupling_size_MHz": 269, "highest_NQR_line_MHz": 140}, "Br3": {"Vzz_1e21_V_per_m2": 44.2, "asymmetry": 0.49, "isotope": "79Br", "quadrupole_coupling_size_MHz": 330, "highest_NQR_line_MHz": 171}}}, "ground_state": {"method": "r²SCAN+rVV10", "program": "dft", "energy_above_hull_meV_per_atom": 73, "magnetic_order": "antiferromagnetic"}, "notes_on_the_results": {"notes": ["By Löwdin's projections, Cu's d orbitals hold 9.54 electrons, and dxy + dx²−y² − (dxz + dyz)/2 − dz² is −0.38, with z along the axis of Vzz. These counts move charge from anions to cations, so they compare only between sites with like neighbours, and to about 0.03 electron. A positive imbalance makes Vzz more positive, but uneven p orbitals, which aren't counted, often outweigh it.", "Where the asymmetry is near 1, Vzz's sign and axis say little."]}, "run_times": {"this_property": ["r²SCAN+rVV10 single point with electric field gradients, 2 runs (20 atoms, spin-polarised): 1.8 min (160 k-points) and 4.6 min (350 k-points) on 16 vCPUs (Intel Xeon).", "r²SCAN+rVV10 single point (20 atoms, 144 k-points, spin-polarised): 3.5 min on 16 vCPUs (Intel Xeon).", "Together these used 2.6 vCPU-hours."]}}